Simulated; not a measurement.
{"formula": "CaCu2GaAl", "space_group": "Imm2", "property": "plasma frequency and Fermi velocity", "method": {"name": "r²SCAN", "program": "The DFT code and BoltzTraP2 26.3.1", "known_error": "In our tests on 28 metals, its plasma frequencies missed the measured ones by 13% in the median and were mostly too high, most of all in the magnets Fe and FeSn, at 1.7 and 2.6 times the measured."}, "notes": ["BoltzTraP2 interpolated the bands from 941 irreducible k-points. The sums over the Fermi surface are at 300 K, without spin–orbit coupling. The plasma frequency is Drude's, unscreened. All electrons are taken to have one mean free path λ, which isn't calculated. Correlations that make electrons heavier are left out."], "values": {"plasma_frequency_eV": 6.61, "rms_fermi_velocity_1e5_m_per_s": 8.09, "resistivity_times_mean_free_path_1e-16_ohm_m2": 9.43, "lowest_plasma_frequency_eV": 5.99, "highest_plasma_frequency_eV": 7.27, "resistivity_times_mean_free_path_along_best_axis_1e-16_ohm_m2": 8.04, "resistivity_times_mean_free_path_along_worst_axis_1e-16_ohm_m2": 10.4}, "structure": {"cell": {"a": 3.845, "b": 4.12, "c": 11.037}, "sites": [["Ca", "2a", 0, 0, 0], ["Cu", "2a", 0, 0, 0.3946], ["Cu", "2b", 0, 0.5, 0.26], ["Ga", "2a", 0, 0, 0.6158], ["Al", "2b", 0, 0.5, 0.7583]], "relaxed_in": "r²SCAN", "starting_structure": "a calculated one from the Alexandria database"}, "ground_state": {"method": "r²SCAN", "program": "dft", "energy_above_hull_meV_per_atom": 98, "magnetic_order": "none"}, "notes_on_the_results": {"notes": ["The plasma frequency is 7.27 eV along a, 6.51 along c and 5.99 along b, with a root mean square of 6.61. On their own k-mesh, these sums have 0.45 states per eV and atom at the Fermi level.", "The resistivity times λ is 8.04 × 10⁻¹⁶ Ω m² along a, 10.2 along b and 10.4 along c, with a harmonic mean of 9.43."]}, "run_times": {"this_property": ["r²SCAN single point with band energies, 4 runs (5 atoms, 480 k-points): from 24 s (bands at 152 k-points) to 35 s (bands at 320 k-points) on 4 vCPUs (Intel Xeon), summing to 2.0 min.", "r²SCAN single point with band energies (5 atoms, 480 k-points, bands at 941 k-points): 7 s on 16 vCPUs (AMD EPYC).", "BoltzTraP2, band interpolation and Boltzmann transport, 3 runs (5 atoms, 4 bands): from 7 s (152 irreducible k-points) to 8 s (941 irreducible k-points) on 4 vCPUs (AMD EPYC), summing to 22 s.", "Together these used 11 vCPU-minutes."]}}